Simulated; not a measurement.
{"material": "amorphous Zr₅₃Ni₄₇", "family": "amorphous metals", "design": {"base": "Zr", "second": "Ni", "second_percent": 47, "third": null, "third_percent": 0, "fourth": null, "fourth_percent": 0}, "nominal_atomic_percent": {"Ni": 47.0, "Zr": 53.0}, "method": "One cell of this glass, which learned potentials quenched from the melt and DFT then relaxed. One cell's values scatter about the glass's. So fast a quench leaves more disorder than a real glass has, and the composition may really crystallise or unmix. VASP then calculated the cells in r²SCAN at one k-point, without spin. A cell counts as relaxed if no force is over 0.15 eV/Å. For the moduli, our DFT code relaxed the atoms of this cell further, to a tolerance of 0.01 eV/Å, in r²SCAN at one k-point, at VASP's volume and with spin treated as in VASP. No atom moved by more than 0.05 Å. Our DFT code then relaxed the atoms again under each of six strains, at ±1%. A cell gives no moduli if an atom then moves by over 0.15 Å. One k-point is coarse for a metal, so a finer mesh could move the moduli either way. The moduli are Voigt's averages, an upper bound. Neighbours are counted within the mean of their solid-angle shells, and their means are over the atoms. The mean bond length averages each kind of bond's median. The formation energy is from the elements' crystals and molecules, whose runs had their own cutoff and k-meshes, with no correction.", "check_against_measurements": {"summary": "Against measurements on amorphous metals, this method's mean error, and its root-mean-square error in a change, were: density 3% high and 9% (31 cases); Young's modulus 9% low and 17% (58 cases, and 2 with no value). Over amorphous materials of all sorts, they were 1% high and 2% for 50 bond lengths, and 1% high and 13% for 53 coordination numbers. No formation energy or thermal conductivity was compared. Magnetisations were compared almost only for alloys rich in Fe, Co and Ni. The spins start parallel, so a dilute alloy can keep a moment here and really be no ferromagnet, as Co₄₅Y₅₅ did, with 0.12 T. Moduli for which DFT relaxed the atoms under strain, as here, weren't compared with measurements. In those that were, a learned potential proposed how the atoms shift, which relaxes them less fully, and so gives stiffer values. So this record's method is probably further below measured moduli, on average, than that comparison shows.", "properties": {"density": {"bar": "missed, with an error in a change of 9%, against a bar of 5.5% and 80% for predicting no change", "least_change_taken_as_resolved": "10%"}, "Young's modulus": {"bar": "unchecked", "least_change_taken_as_resolved": "22%"}}}, "atoms_in_the_cell": {"Ni": 47, "Zr": 53}, "density_g_per_cm3": 7.473, "youngs_modulus_gpa": 62.904, "mean_coordination": 12.14, "mean_bond_length_angstrom": 2.889, "formation_energy_ev_per_atom": -0.292, "bulk_modulus_gpa": 131.223, "shear_modulus_gpa": 22.148, "failures": [], "structure_from_the_learned_potential": {"cubic_cell_side_angstrom": 11.944, "positions_angstrom": {"Ni": [[10.015, 11.435, 2.128], [1.828, 6.095, 11.441], [2.511, 7.187, 4.443], [10.797, 0.676, 4.199], [8.753, 7.781, 3.286], [3.253, 4.44, 0.785], [8.185, 8.524, 8.812], [11.018, 10.505, 6.407], [9.762, 9.848, 10.386], [2.814, 11.501, 5.793], [10.287, 1.831, 11.133], [5.213, 4.755, 10.331], [0.785, 1.276, 10.747], [7.816, 10.082, 2.128], [9.96, 7.314, 10.387], [4.663, 8.235, 3.524], [1.531, 4.619, 7.468], [4.776, 3.421, 5.121], [6.37, 9.437, 7.186], [4.856, 4.173, 8.028], [3.613, 10.473, 3.801], [1.712, 7.553, 7.326], [1.192, 1.292, 1.152], [5.076, 9.544, 9.22], [4.603, 2.886, 2.51], [11.391, 4.572, 3.073], [4.388, 1.941, 9.211], [2.25, 4.531, 4.801], [11.234, 6.037, 0.34], [7.224, 2.159, 5.314], [3.152, 6.288, 9.083], [8.781, 9.963, 6.818], [4.278, 9.383, 11.658], [0.622, 10.356, 10.022], [6.187, 1.502, 1.139], [5.418, 7.142, 5.47], [10.429, 8.02, 5.618], [1.399, 10.156, 7.56], [8.838, 1.734, 9.097], [0.056, 9.723, 2.049], [9.39, 2.829, 4.299], [11.032, 4.84, 7.362], [7.047, 5.99, 3.726], [8.326, 2.92, 0.754], [6.943, 11.728, 6.077], [3.408, 0.585, 2.179], [7.263, 4.503, 8.834]], "Zr": [[9.479, 8.777, 0.786], [9.755, 10.041, 4.144], [5.749, 7.04, 8.476], [7.656, 11.264, 8.791], [1.118, 11.737, 3.204], [6.927, 9.2, 11.033], [7.883, 0.551, 3.206], [4.255, 6.838, 11.598], [4.822, 0.882, 4.407], [11.28, 7.494, 2.926], [11.784, 3.155, 5.265], [7.531, 6.283, 10.937], [0.389, 8.295, 11.718], [2.133, 2.835, 2.973], [6.539, 7.675, 1.843], [0.515, 3.656, 0.005], [5.187, 11.765, 10.6], [11.136, 8.727, 8.218], [9.485, 5.428, 4.789], [9.091, 3.369, 7.21], [4.427, 5.508, 3.373], [9.094, 6.291, 8.079], [0.611, 0.487, 6.357], [10.574, 2.175, 2.037], [6.27, 2.064, 7.535], [4.721, 11.497, 7.44], [2.648, 8.799, 9.472], [11.913, 2.751, 8.683], [11.337, 11.446, 0.136], [8.246, 0.099, 0.059], [3.658, 2.038, 0.066], [2.398, 11.036, 0.086], [2.626, 8.747, 2.174], [5.977, 4.484, 0.849], [1.544, 5.787, 2.159], [9.318, 0.635, 6.215], [0.294, 5.964, 9.438], [9.148, 5.378, 1.673], [6.35, 9.888, 4.458], [6.808, 2.553, 10.576], [7.066, 3.452, 3.264], [0.409, 6.197, 5.643], [6.641, 4.911, 6.163], [9.661, 4.179, 10.562], [7.845, 7.77, 5.818], [3.764, 8.961, 6.245], [2.937, 2.512, 6.67], [5.345, 10.836, 1.682], [2.773, 3.927, 9.783], [3.572, 5.752, 6.529], [0.943, 9.282, 5.129], [2.276, 0.347, 9.056], [10.74, 11.87, 9.039]]}}, "structure_relaxed_by_dft": {"cubic_cell_side_angstrom": 11.905, "positions_angstrom": {"Ni": [[10.022, 11.454, 2.085], [1.794, 5.978, 11.405], [2.436, 7.138, 4.451], [10.809, 0.723, 4.196], [8.719, 7.799, 3.252], [3.212, 4.393, 0.82], [8.189, 8.527, 8.75], [10.973, 10.527, 6.363], [9.764, 9.796, 10.321], [2.821, 11.473, 5.724], [10.273, 1.79, 11.107], [5.151, 4.66, 10.343], [0.871, 1.358, 10.769], [7.858, 10.09, 2.051], [9.94, 7.285, 10.384], [4.727, 8.155, 3.538], [1.48, 4.601, 7.437], [4.688, 3.378, 4.992], [6.352, 9.372, 7.118], [4.772, 4.196, 8.042], [3.592, 10.4, 3.689], [1.785, 7.557, 7.222], [1.282, 1.29, 1.173], [5.051, 9.54, 9.157], [4.624, 2.901, 2.419], [11.376, 4.561, 3.195], [4.369, 2.006, 9.307], [2.136, 4.508, 4.81], [11.206, 6.059, 0.343], [7.132, 2.163, 5.346], [3.101, 6.281, 9.005], [8.769, 9.942, 6.773], [4.289, 9.298, 11.565], [0.583, 10.22, 9.965], [6.139, 1.448, 1.155], [5.448, 7.116, 5.515], [10.374, 8.053, 5.572], [1.412, 10.134, 7.526], [8.822, 1.622, 9.078], [0.161, 9.699, 1.974], [9.303, 2.846, 4.348], [10.941, 4.803, 7.411], [6.963, 6.026, 3.706], [8.251, 2.862, 0.847], [6.961, 11.664, 6.019], [3.527, 0.608, 2.112], [7.096, 4.603, 8.812]], "Zr": [[9.482, 8.733, 0.741], [9.738, 10.064, 4.079], [5.606, 7.052, 8.456], [7.607, 11.226, 8.718], [1.18, 11.69, 3.209], [6.919, 9.172, 10.951], [7.841, 0.59, 3.152], [4.195, 6.766, 11.642], [4.821, 0.819, 4.374], [11.23, 7.521, 2.946], [11.682, 3.166, 5.34], [7.472, 6.29, 10.873], [0.479, 8.246, 11.707], [2.171, 2.788, 3.055], [6.559, 7.641, 1.755], [0.478, 3.647, 0.049], [5.252, 11.76, 10.542], [11.115, 8.661, 8.106], [9.408, 5.412, 4.83], [8.91, 3.354, 7.345], [4.39, 5.477, 3.286], [9.041, 6.294, 8.072], [0.657, 0.51, 6.391], [10.509, 2.212, 2.08], [6.16, 2.043, 7.58], [4.722, 11.456, 7.41], [2.654, 8.756, 9.398], [11.815, 2.715, 8.707], [11.366, 11.426, 0.103], [8.268, 0.097, 11.898], [3.633, 2.053, 0.014], [2.461, 10.925, 0.157], [2.663, 8.623, 2.207], [6.069, 4.548, 0.85], [1.476, 5.738, 2.178], [9.277, 0.668, 6.165], [0.209, 5.896, 9.447], [9.185, 5.384, 1.675], [6.416, 9.87, 4.375], [6.872, 2.57, 10.556], [7.021, 3.465, 3.288], [0.338, 6.232, 5.697], [6.555, 4.853, 6.153], [9.612, 4.163, 10.595], [7.847, 7.765, 5.763], [3.789, 8.959, 6.124], [2.964, 2.503, 6.654], [5.366, 10.75, 1.643], [2.695, 3.933, 9.715], [3.539, 5.72, 6.446], [0.934, 9.271, 5.117], [2.281, 0.349, 9.104], [10.732, 11.765, 8.97]]}}, "run_times": ["tight r²SCAN relaxation in our DFT code, 6 runs (100 atoms): 52 to 358 s each on 16 vCPUs (AMD EPYC, Intel Xeon).", "r²SCAN relaxations in our DFT code at a strain of each sign, 22 runs (100 atoms): 79 to 274 s each on 16 vCPUs (AMD EPYC, Intel Xeon)."]}